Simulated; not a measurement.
{"formula": "MnTi(SO4)3", "space_group": "R3c", "property": "dielectric response", "method": {"name": "r²SCAN+U (U = 1.7 eV on Mn and 1.4 eV on Ti) finite displacements for the vibrations and the Born charges, by forces and Berry phases, and HSE06 perturbation theory for the electronic permittivity, at 0 K, in its magnetic order", "program": "dft", "known_error": "In our tests of this method on magnetic insulators in which HSE06 gave a value, most of them with a U, the electronic permittivity was typically 5% from the measured one (12 crystals, whose mean errors reached 10%), and the static one typically 7% (15, many measured at room temperature, whose mean errors reached 21%)."}, "notes": ["Perturbation theory here doesn't take r²SCAN with spin, so the electronic permittivity is HSE06's, on the same structure.", "The indices and the reflectance, at normal incidence, hold well below the gap and above the vibrations, and the polarisability is by Clausius and Mossotti's relation. A single permittivity is a mean over directions, and the single index and the reflectance follow from the mean electronic permittivity. The principal indices are listed lowest first, and the birefringence is their spread.", "Tensors have x along a and y in the plane of a and b, and a Born tensor is that of the atom at its site's listed position, with a row for each direction of the field. An element's sites are numbered in the structure's order.", "The listed frequencies are harmonic, at Γ and transverse, with each degenerate set given once. Stability away from Γ wasn't calculated.", "The static permittivity is for a cell that keeps its shape, so it leaves out any part from a piezoelectric strain.", "The remaining notes are on the crystal's structure and ground state.", "In our tests on oxides of divalent Mn or Ni, the gap in r²SCAN with a U was mostly too narrow, by up to 1.8 eV.", "r²SCAN+U can choose the wrong magnetic order, or give one to a crystal that really has none."], "structure": {"cell": {"a": 8.246, "c": 23.972}, "sites": [["Mn", "6a", 0, 0, 0.0097], ["Ti", "6a", 0, 0, 0.2057], ["S", "18b", 0.054, 0.3718, 0.2761], ["O", "18b", 0.039, 0.2352, 0.9616], ["O", "18b", 0.0778, 0.229, 0.5675], ["O", "18b", 0.0808, 0.2175, 0.2531], ["O", "18b", 0.1873, 0.446, 0.3249]], "relaxed_in": "r²SCAN+U (U = 1.7 eV on Mn and 1.4 eV on Ti)", "starting_structure": "a guess, made by putting other elements into another crystal's structure, and relaxing or resizing it with learned potentials"}, "values": {"static_permittivity": 12.4, "electronic_permittivity": 2.94, "ionic_permittivity": 9.42, "refractive_index": 1.71, "principal_refractive_indices": [1.704, 1.704, 1.736], "birefringence": 0.032, "reflectance_below_the_gap": 0.069, "electronic_polarisability_Å3_per_formula_unit": 22.1, "static_permittivity_tensor": [[11.4, 0, 0], [0, 11.4, 0], [0, 0, 14.2]], "electronic_permittivity_tensor": [[2.9, 0, 0], [0, 2.9, 0], [0, 0, 3.01]], "born_charges_e": [{"site": "Mn", "mean": 2.64, "tensor": [[2.58, 0.05, 0], [-0.05, 2.58, 0], [0, 0, 2.76]]}, {"site": "Ti", "mean": 6.32, "tensor": [[6.09, -0.73, 0], [0.73, 6.09, 0], [0, 0, 6.79]]}, {"site": "S", "mean": 4.57, "tensor": [[3.77, 0.22, -0.2], [-0.2, 5.2, 1.7], [-0.36, 1.22, 4.73]]}, {"site": "O1", "mean": -1.55, "tensor": [[-1.72, 0.6, -0.26], [0.65, -1.64, 0.6], [-0.35, 0.62, -1.27]]}, {"site": "O2", "mean": -1.48, "tensor": [[-1.54, 0.41, 0.43], [0.36, -1.18, -0.29], [0.34, -0.37, -1.73]]}, {"site": "O3", "mean": -2.36, "tensor": [[-1.3, 0.92, 0.64], [1.05, -3.65, -1.81], [0.8, -1.93, -2.11]]}, {"site": "O4", "mean": -2.17, "tensor": [[-1.24, -0.58, -0.64], [-0.79, -2.47, -1.8], [-0.89, -1.63, -2.8]]}], "infrared_active_frequencies_cm-1": [71, 95, 96, 117, 125, 125, 126, 141, 155, 165, 171, 191, 194, 204, 228, 230, 252, 254, 271, 285, 303, 334, 411, 433, 444, 449, 457, 463, 566, 573, 580, 598, 623, 624, 644, 647, 661, 907, 917, 926, 998, 1015, 1066, 1145, 1158, 1226, 1232, 1257, 1263], "permittivity_that_each_adds": [0.01, 0.12, 0.01, 0.0, 0.06, 0.02, 0.02, 0.09, 0.13, 0.11, 0.01, 0.0, 0.01, 1.75, 1.21, 0.07, 0.05, 1.23, 0.14, 1.82, 0.87, 0.55, 0.0, 0.01, 0.0, 0.0, 0.02, 0.0, 0.04, 0.04, 0.0, 0.0, 0.01, 0.0, 0.01, 0.0, 0.02, 0.05, 0.31, 0.35, 0.02, 0.05, 0.0, 0.04, 0.05, 0.01, 0.02, 0.04, 0.04], "other_optical_frequencies_cm-1": [92, 129, 162, 202, 217, 240, 330, 354, 448, 471, 586, 617, 663, 1006, 1154, 1176, 1331], "highest_polar_longitudinal_frequency_cm-1": 1307}, "ground_state": {"method": "r²SCAN+U", "program": "dft", "energy_above_hull_meV_per_atom": 0, "magnetic_order": "antiferromagnetic"}, "notes_on_the_results": {"notes": ["Of the 9.42 that the ions add to the mean permittivity, 1.82 comes from the vibration at 285 cm⁻¹ (kinetic energy 73% O and 24% Ti), 1.75 from that at 204 cm⁻¹ (51% O and 40% Ti) and 1.23 from that at 254 cm⁻¹ (51% O, 33% Mn and 11% S). The lowest vibration that adds 0.1 or more is at 95 cm⁻¹ (59% O, 27% S and 14% Mn), and adds 0.12. The polar vibrations' mean frequency, weighted by what each adds and taken over inverse squares, is 241 cm⁻¹.", "The lowest optical vibration's kinetic energy is 81% O and 16% S, and the highest one's 57% O and 43% S.", "For comparison, the crystal was relaxed again and calculated wholly in PBEsol, with a U of 3.9 eV on Mn. Its volume there is 0.5% larger. Its gap on the k-mesh is then 2.07 eV. That gives a mean electronic permittivity of 3.42 and a static one of 14.6, with the lowest vibration at 72 cm⁻¹. That relaxation, and any run in PBEsol with phonons or Berry phases, count in this record's times, but not in its values."]}, "run_times": {"this_property": ["r²SCAN+U finite-difference Γ-point phonons with their ground state (34 atoms, 50 k-points, spin-polarised): 26 min on 16 vCPUs (AMD EPYC).", "r²SCAN+U single point with Berry-phase polarisation, 35 runs (34 atoms, 4×4×4 k-mesh, spin-polarised): 21 to 62 s each on 16 vCPUs, summing to 29 min.", "HSE06 single point (34 atoms, 16 k-points, spin-polarised): 74 s on 16 vCPUs (AMD EPYC).", "HSE06 DFPT permittivity and Born charges with their ground state (34 atoms, 16 k-points, further k-points of its own for the field's response, spin-polarised): 6.7 min on 32 vCPUs (AMD EPYC).", "PBEsol+U single point (34 atoms, 25 k-points, spin-polarised): 22 s on 4 vCPUs (AMD EPYC).", "PBEsol+U single point (34 atoms, 108 k-points, spin-polarised): 31 s on 16 vCPUs (AMD EPYC).", "PBEsol+U relaxation (34 atoms, 25 k-points, spin-polarised, 7 steps): 19 s on 16 vCPUs (AMD EPYC).", "PBEsol+U single point with band energies, 2 runs (34 atoms, 108 k-points, spin-polarised): 53 s (bands at 41 k-points) and 62 s (bands at 45 k-points) on 16 vCPUs (AMD EPYC).", "PBEsol+U DFPT Γ-point phonons, permittivity and Born charges with their ground state (34 atoms, 50 k-points, further k-points of its own for the field's response, spin-polarised): 4.7 min on 16 vCPUs (AMD EPYC).", "Together these used 21 vCPU-hours."]}}